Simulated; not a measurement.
{"formula": "Y2Sb2O", "space_group": "C2/m", "property": "optical response and colour of a metal", "method": {"name": "r²SCAN+rVV10", "program": "dft", "known_error": "In our tests on 21 metals, its reflectance near 633 nm missed the measured one by 4 percentage points in the median, but by 19 to 28 in copper, TiN and AuAl₂, and in an earlier test by 38 in VN."}, "notes": ["The spectrum is that of independent particles, without local fields or spin–orbit coupling. The free electrons' damping isn't calculated, but taken as 0.1 eV. The transitions between bands are smeared by 0.1 eV, and their lifetimes, which would smooth peaks and dips, are left out.", "A reflectance is a flat surface's at normal incidence, and the colour is that of its mirror reflection in daylight. They and ε are means over polarisations. The film is free-standing and has that mean ε, and the sunlight is AM1.5G. The sphere is far smaller than the wavelength, and a value for a range is a mean over photon energy.", "The lowest plasmon is taken as the first energy at which ε₁ rises through zero with an ε₂ under 2, or under 5 if that zero is sharp. The strongest peak of energy loss can lie far higher. Over 8 eV ε₁ often grazes zero, so the plasmon can be many eV wide, and another zero could have counted. Its energy hasn't been tested against measurement."], "values": {"unscreened_plasma_energy_of_free_electrons_eV": 1.98, "least_unscreened_plasma_energy_over_polarisations_eV": 0.78, "polarisation_of_plasmon_and_onset": "in the direction in which the crystal conducts best", "lowest_plasmon_eV": 14.73, "interband_onset_eV": null, "reflectance_percent": {"450 nm": 38, "550 nm": 37, "633 nm": 35, "650 nm": 36}, "permittivity_at_633_nm": {"ε1": 8.5, "ε2": 9.6}, "interband_ε2": {"0.5 eV": 11, "0.75 eV": 6.7, "1 eV": 5.7, "1.25 eV": 6.3, "1.5 eV": 8.1, "2 eV": 9.3, "3 eV": 11, "5 eV": 8.3}, "colour_CIELAB": {"L*": 67, "a*": -1, "b*": -2, "C*": 2}, "sunlight_absorbed_by_an_opaque_piece_percent": 62, "daylight_through_a_10_nm_film_percent": 38, "width_of_hyperbolic_range_eV": 0.26, "absorption_of_a_small_sphere_in_water_um2_per_um3": {"400 to 700 nm": 11, "700 to 1350 nm": 5.4}, "mean_interband_ε2_from_800_to_2500_nm": 6.8}, "structure": {"cell": {"a": 13.022, "b": 4.093, "c": 10.911, "beta": 122.6}, "sites": [["Y", "4i", 0.0267, 0, 0.1927], ["Y", "4i", 0.1986, 0, 0.5868], ["Sb", "4i", 0.3688, 0, 0.9381], ["Sb", "4i", 0.4539, 0, 0.346], ["O", "4i", 0.2097, 0, 0.3907]], "relaxed_in": "r²SCAN+rVV10", "starting_structure": "a calculated one from the Alexandria database"}, "ground_state": {"method": "r²SCAN+rVV10", "program": "dft", "energy_above_hull_meV_per_atom": 87, "magnetic_order": "none"}, "notes_on_the_results": {"notes": ["The free electrons' plasma energy is 1.98 eV (2.6 along b, 2.1 along c and 0.8 perpendicular to the bc plane). The plasmon is given for light polarised in the direction in which the crystal conducts best. That polarisation's ε₁ first rises through zero at 0.98 eV, but with an ε₂ of 8.1 that is too damped to count as a plasmon. The lowest zero that is sharp, or has little loss, is the plasmon at 14.73 eV.", "Up to 8 eV, the mean ε₂ of the transitions between bands has a local peak of 12 at 3.2 eV. For light polarised in the direction in which the crystal conducts best, the ε₂ of the transitions between bands is already over 1 at 0.3 eV, the lowest energy that is looked at, so no onset is given. A clear window, in which it stays under 1 just above the plasmon, is looked for only where the plasmon lies under 5 eV.", "At 633 nm, by axis, ε is 5.1 + 4.1i along b, 6.6 + 16i at 45° from c and 14 + 8.6i at 12° from a. Depending on the polarisation, the reflectance runs from 22 to 46%, a contrast of 24 points.", "The absorption of a small sphere of it in water has no strong, clear peak between 0.5 and 5 eV, but rises to 56 μm² per μm³ by 5 eV. The sphere's plasmon needs ε₁ near −3.5 and a small ε₂.", "From 0.41 eV to 0.67 eV the crystal is hyperbolic: ε₁ is negative for one polarisation and positive for another, and in both larger in size than ε₂. The loss matters least at 0.56 eV, where ε is −23 + 16i along b and 12 + 3.3i nearly perpendicular to the bc plane. Its lower end is set by the negative ε₁, and just beyond it ε is −44 + 44i along b. Its upper end is set by the negative ε₁, and just beyond it ε is −9.4 + 10i along b."]}, "run_times": {"this_property": ["r²SCAN+rVV10 single point with independent-particle optics (10 atoms, 288 k-points, 148 bands, k·p interpolation between the k-points): 85 s on 16 vCPUs (Intel Xeon)."]}}